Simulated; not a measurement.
{"formula": "Zn3CoFe8O16", "space_group": "P-4m2", "property": "dielectric response", "method": {"name": "r²SCAN+U (U = 2.3 eV on Co and 2.5 eV on Fe) finite displacements for the vibrations and the Born charges, by forces and Berry phases, and HSE06 perturbation theory for the electronic permittivity, at 0 K, in its magnetic order", "program": "dft", "known_error": "In our tests of this method on magnetic insulators in which HSE06 gave a value, most of them with a U, the electronic permittivity was typically 5% from the measured one (12 crystals, whose mean errors reached 10%), and the static one typically 7% (15, many measured at room temperature, whose mean errors reached 21%)."}, "notes": ["Perturbation theory here doesn't take r²SCAN with spin, so the electronic permittivity is HSE06's, on the same structure.", "But for a few atoms, the crystal's cell is nearly 2 copies of a smaller one. The smaller cell's bands and phonon branches are folded into this one's zone, so a gap may be direct, or a state or mode lie at Γ, only by that folding.", "The indices and the reflectance, at normal incidence, hold well below the gap and above the vibrations, and the polarisability is by Clausius and Mossotti's relation. A single permittivity is a mean over directions, and the single index and the reflectance follow from the mean electronic permittivity. The principal indices are listed lowest first, and the birefringence is their spread.", "Tensors have x along a and y in the plane of a and b, and a Born tensor is that of the atom at its site's listed position, with a row for each direction of the field. An element's sites are numbered in the structure's order.", "The listed frequencies are harmonic, at Γ and transverse, with each degenerate set given once. Stability away from Γ wasn't calculated.", "The static permittivity is for a cell that keeps its shape, so it leaves out any part from a piezoelectric strain.", "The remaining notes are on the crystal's structure and ground state.", "In our tests on oxides, the gap in r²SCAN with a U missed measured ones by 0.5 eV on average, and was about as often too wide as too narrow.", "r²SCAN+U can choose the wrong magnetic order, or give one to a crystal that really has none."], "caution": "Some of these results are doubtful; see the notes after them.", "values": {"static_permittivity": 15.3, "electronic_permittivity": 4.83, "ionic_permittivity": 10.4, "refractive_index": 2.2, "principal_refractive_indices": [2.195, 2.195, 2.205], "birefringence": 0.011, "reflectance_below_the_gap": 0.14, "electronic_polarisability_Å3_per_formula_unit": 40.4, "static_permittivity_tensor": [[15.2, 0, 0], [0, 15.2, 0], [0, 0, 15.4]], "electronic_permittivity_tensor": [[4.82, 0, 0], [0, 4.82, 0], [0, 0, 4.86]], "born_charges_e": [{"site": "Zn1", "mean": 2.38, "tensor": [[2.39, 0, 0], [0, 2.39, 0], [0, 0, 2.35]]}, {"site": "Zn2", "mean": 2.4, "tensor": [[2.42, 0, 0], [0, 2.38, 0], [0, 0, 2.41]]}, {"site": "Co", "mean": 2.39, "tensor": [[2.39, 0, 0], [0, 2.39, 0], [0, 0, 2.41]]}, {"site": "Fe1", "mean": 3.45, "tensor": [[4.11, 0, -0.95], [0, 2.82, 0], [-0.92, 0, 3.44]]}, {"site": "Fe2", "mean": 3.45, "tensor": [[4.11, 0, 0.86], [0, 2.74, 0], [0.87, 0, 3.51]]}, {"site": "O1", "mean": -2.33, "tensor": [[-2.32, 0, 0.02], [0, -2.34, 0], [-0.01, 0, -2.33]]}, {"site": "O2", "mean": -2.3, "tensor": [[-2.27, 0, -0.03], [0, -2.35, 0], [0.04, 0, -2.29]]}, {"site": "O3", "mean": -2.33, "tensor": [[-2.36, 0, 0.02], [0, -2.26, 0], [0.05, 0, -2.35]]}, {"site": "O4", "mean": -2.34, "tensor": [[-2.35, 0, 0.09], [0, -2.3, 0], [0.11, 0, -2.37]]}], "infrared_active_frequencies_cm-1": [118, 120, 126, 164, 168, 171, 174, 182, 188, 236, 246, 270, 319, 321, 331, 340, 341, 356, 358, 371, 376, 377, 422, 453, 454, 508, 515, 516, 526, 528, 538, 573, 574, 600, 631], "permittivity_that_each_adds": [0.0, 0.0, 0.01, 0.01, 0.02, 0.04, 0.01, 0.0, 0.0, 0.0, 0.01, 0.02, 4.5, 2.39, 0.0, 0.0, 0.01, 1.78, 0.87, 0.08, 0.0, 0.04, 0.0, 0.0, 0.0, 0.0, 0.01, 0.07, 0.4, 0.14, 0.02, 0.0, 0.0, 0.0, 0.0], "other_optical_frequencies_cm-1": [125, 163, 180, 180, 217, 219, 234, 327, 336, 336, 338, 355, 355, 370, 421, 423, 439, 439, 481, 483, 520, 599, 620, 639, 662], "highest_polar_longitudinal_frequency_cm-1": 643}, "structure": {"cell": {"a": 5.973, "c": 8.458}, "sites": [["Zn", "1a", 0, 0, 0], ["Zn", "2g", 0, 0.5, 0.2492], ["Co", "1c", 0.5, 0.5, 0.5], ["Fe", "4j", 0.2502, 0, 0.375], ["Fe", "4k", 0.2499, 0.5, 0.8746], ["O", "4j", 0.2309, 0, 0.6152], ["O", "4j", 0.2695, 0, 0.1349], ["O", "4k", 0.2305, 0.5, 0.6349], ["O", "4k", 0.27, 0.5, 0.1142]], "relaxed_in": "r²SCAN+U (U = 2.3 eV on Co and 2.5 eV on Fe)", "starting_structure": "a calculated one from the Materials Project"}, "ground_state": {"method": "r²SCAN+U", "program": "dft", "energy_above_hull_meV_per_atom": 3, "magnetic_order": "antiferromagnetic"}, "notes_on_the_results": {"notes": ["Of the 10.4 that the ions add to the mean permittivity, 4.50 comes from the vibration at 319 cm⁻¹ (kinetic energy 50% Fe and 36% O), 2.39 from that at 321 cm⁻¹ (49% Fe and 39% O) and 1.78 from that at 356 cm⁻¹ (49% Fe and 45% O). The polar vibrations' mean frequency, weighted by what each adds and taken over inverse squares, is 335 cm⁻¹.", "The lowest optical vibration's kinetic energy is 69% Fe, 16% Zn and 14% O, and the highest one's 100% O.", "Where the gap without exact exchange is narrow or closed, as it is here, HSE06's electronic permittivity can be far off.", "For comparison, the crystal was relaxed again and calculated wholly in PBEsol, with a U of 3.32 eV on Co and 3.5 eV on Fe. Its volume there is 0.5% smaller. Its gap on the k-mesh is then 0.65 eV. That gives a mean electronic permittivity of 6.37 and a static one of 18.3, with the lowest vibration at 110 cm⁻¹. That relaxation, and any run in PBEsol with phonons or Berry phases, count in this record's times, but not in its values."]}, "run_times": {"this_property": ["r²SCAN+U finite-difference Γ-point phonons with their ground state (56 atoms, 36 k-points, spin-polarised): 32 min on 16 vCPUs (AMD EPYC).", "r²SCAN+U single point with Berry-phase polarisation, 32 runs (56 atoms, 147 k-points, spin-polarised): 59 s to 8.1 min each on 16 vCPUs (AMD EPYC), summing to 2.7 h.", "HSE06 single point (56 atoms, 16 k-points, spin-polarised): 34 min on 16 vCPUs (AMD EPYC).", "HSE06 DFPT permittivity and Born charges with their ground state (56 atoms, 16 k-points, further k-points of its own for the field's response, spin-polarised): 24 min on 32 vCPUs (AMD EPYC).", "PBEsol+U single point, 2 runs (56 atoms, 16 k-points, spin-polarised): 33 to 49 s each on 4 vCPUs (Intel Xeon 6975P-C).", "PBEsol+U single point, 2 runs (56 atoms, spin-polarised): 30 s (100 k-points) and 41 s (128 k-points) on 16 vCPUs (AMD EPYC).", "PBEsol+U search for the lowest filling of the orbitals (56 atoms, 9 k-points, spin-polarised, light settings): 6 s on one H100 GPU.", "PBEsol+U relaxation (56 atoms, 32 k-points, spin-polarised, 5 steps): 31 s on 16 vCPUs (AMD EPYC).", "PBEsol+U single point with band energies (56 atoms, 100 k-points, bands at 42 k-points, spin-polarised): 1.8 min on 16 vCPUs (AMD EPYC).", "PBEsol+U single point with band energies (56 atoms, 100 k-points, bands at 6 k-points, spin-polarised): 5 s on one H100 GPU.", "PBEsol+U DFPT Γ-point phonons, permittivity and Born charges with their ground state (56 atoms, 100 k-points, further k-points of its own for the field's response, spin-polarised): 35 min on 16 vCPUs (AMD EPYC).", "Together these used 84 vCPU-hours and 11 s of an H100."]}}